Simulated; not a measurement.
{"formula": "AlS", "space_group": "R-3m", "property": "band gap under pressure", "method": {"name": "r²SCAN+rVV10, from cells of slightly less and more volume with the shape and atoms relaxed, at 0 K", "program": "dft", "known_error": "In our tests of r²SCAN on nine mostly stiff crystals without moments, the gap's dE/d ln V was on average 1.0 eV from the measured one and its dE/dP 7 meV per GPa, though a soft crystal's error per GPa can be many times that."}, "notes": ["Its molecules, chains or layers are only weakly bound to one another, so the modulus, and any slope per GPa, is rough.", "The remaining notes are on the crystal's structure and ground state.", "The gap in r²SCAN+rVV10 is typically 20 to 30% too narrow, by our tests."], "caution": "Some of these results are doubtful; see the notes after them.", "values": {"gap_slope_with_pressure_meV_per_GPa": -176, "gap_slope_with_log_volume_eV": 5.09, "least_direct_gap_slope_with_log_volume_eV": 0.97, "hydrostatic_bulk_modulus_GPa": 29.0}, "structure": {"cell": {"a": 3.574, "c": 23.762}, "sites": [["Al", "6c", 0, 0, 0.0544], ["S", "6c", 0, 0, 0.235]], "relaxed_in": "r²SCAN+rVV10", "starting_structure": "a calculated one from the Alexandria database"}, "ground_state": {"method": "r²SCAN+rVV10", "program": "dft", "energy_above_hull_meV_per_atom": 48, "band_gap_eV": 1.65, "magnetic_order": "none"}, "notes_on_the_results": {"notes": ["With 2% less and more volume (steps of 0.02 in ln V), and the shape and atoms relaxed, the pressure changes by +0.66 and −0.50 GPa, which is a bulk modulus of 29.0 GPa. Each 1% of volume changes a by 0.14% and c by 0.71%.", "The r²SCAN+rVV10 gap changes by −106 meV when squeezed and by +98 meV when stretched, so dE/d ln V is 5.09 eV and dE/dP is −175.7 meV per GPa.", "The least direct gap changes by −18 meV when squeezed and by +20 meV when stretched, so its dE/d ln V is 0.97 eV and its dE/dP is −33.4 meV per GPa.", "A slope of under 1 eV in the volume is within the method's error, so even its sign is unsure.", "The remaining notes are on the crystal's structure and ground state.", "Another structure of this formula, one built by analogy with a form of GaS, in space group P6_3/mmc, lies 8 meV per atom below the crystal."]}, "run_times": {"this_property": ["r²SCAN+rVV10 relaxation in a fixed cell, 7 runs (4 atoms, 512 k-points): from 6 s (1 step) to 11 s (4 steps) on 4 vCPUs (Intel Xeon), summing to 60 s.", "r²SCAN+rVV10 single point with band energies, 3 runs (4 atoms, 100 k-points): from 6 s (bands at 36 k-points) to 6 s (bands at 37 k-points) on 4 vCPUs (AMD EPYC), summing to 18 s.", "Together these used 5.2 vCPU-minutes."]}}